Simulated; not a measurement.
{"formula": "PrScO3", "space_group": "Pnma", "property": "relaxed structure and ground state", "method": {"name": "BEEF-vdW", "program": "VASP 6.6.1", "in_general": "The crystal is relaxed with density functional theory in VASP, a plane-wave PAW code, using BEEF-vdW, a nonlocal van der Waals functional that was trained on molecules, solids and surfaces, with spin. DFT starts from a learned potential's guess (PET-MAD or PET-OMat) where that lies near the starting structure, and from the starting structure too where the guess goes far. A few collinear magnetic orders are tried wherever a moment survives, and the relaxation keeps the starting symmetry unless such an order lowers it. All this is at 0 K, for perfectly ordered crystals, without zero-point energy, spin–orbit coupling or a Hubbard U. VASP gives the energies, forces and stresses, and our own optimiser moves the atoms and the cell, with the stress corrected for the finite cutoff.", "caveats": ["Holding 4f in the core can leave false steps in formation energy against La and Lu, which keep it in the valence. We haven't measured them in BEEF-vdW. A frozen 4f shell overstates the lanthanides' contraction. In our r²SCAN tests against measured cells, insulators' volumes were typically 2% too large with Pr or Nd and 1 to 2% too small with Dy to Tm, against 0.5% too large with Y, La or Lu.", "Our PAW files hold the 4f electrons of Pr in the core, as those of a trivalent ion, so its 4f moments and levels are left out unless a method treats that shell by name."]}, "notes": ["Pr is calculated as trivalent, with its 4f electrons held in the core, so their moment and levels are left out.", "Holding 4f in the core can leave false steps in formation energy against La and Lu, which keep it in the valence. We haven't measured them in BEEF-vdW. A frozen 4f shell overstates the lanthanides' contraction. In our r²SCAN tests against measured cells, insulators' volumes were typically 2% too large with Pr or Nd and 1 to 2% too small with Dy to Tm, against 0.5% too large with Y, La or Lu."], "values": {"volume_Å3_per_atom": 13.47, "density_g_per_cm3": 5.76, "formation_energy_eV_per_atom": -3.507, "band_gap_eV": 4.32, "least_direct_gap_eV": 4.32, "magnetic_order_without_4f_moments": "none"}, "structure": {"cell": {"a": 5.859, "b": 8.127, "c": 5.659}, "sites": [["Pr", "4c", 0.0528, 0.25, 0.4861], ["Sc", "4a", 0, 0, 0], ["O", "4c", 0.4619, 0.25, 0.6051], ["O", "8d", 0.2012, 0.5556, 0.7005]], "relaxed_in": "BEEF-vdW", "starting_structure": "a measured one from the Crystallography Open Database", "before_relaxation": {"space_group": "Pnma", "cell": {"a": 5.78, "b": 8.025, "c": 5.608}, "sites": [["Pr", "4c", 0.0507, 0.25, 0.4879], ["Sc", "4a", 0, 0, 0], ["O", "4c", 0.4605, 0.25, 0.6052], ["O", "8d", 0.1992, 0.5555, 0.6977]]}}, "measured": ["Measured at 298 K: a = 5.780 Å, b = 8.025 Å and c = 5.608 Å (Gesing et al., Zeitschrift für Kristallographie - New Crystal Structures 224, 365, 2009; COD 8103032). The relaxed volume is 3.6% larger. In the measured cell, the relaxed fractional coordinates put every atom within 0.02 Å of its measured place."], "notes_on_the_results": {"notes": ["Relaxed PrScO₃: space group Pnma, 20 atoms in the primitive cell, 13.47 Å³ per atom, 5.76 g/cm³", "Neighbours: Pr has 8 O at 2.37 to 2.90 Å [1 more O at 3.39 Å]. Sc has 6 O (2 at 2.11 and 4 at 2.13 Å) [ScO₆ octahedron]. O1 has 2 Sc at 2.13 Å (145° apart) and 2 Pr at 2.37 and 2.49 Å. O2 has 2 Sc at 2.11 and 2.13 Å (147° apart) and 3 Pr (1 at 2.41, 1 at 2.68 and 1 at 2.90 Å). The shortest Pr–Sc distance is 3.32 Å and Pr–Pr 3.96 Å.", "Formation energy: −3.507 eV per atom, from double hcp Pr (space group P6_3/mmc), hcp Sc (space group P6_3/mmc, ferromagnetic in BEEF-vdW, unlike the real metal) and O₂ molecules.", "Magnetism: no moments survive from a start with parallel spins. Pr's 4f moment is left out, since its 4f electrons are held in the core.", "Band gap (BEEF-vdW): 4.32 eV, direct, at Γ."]}, "run_times": {"this_calculation": ["VASP, BEEF-vdW single point, 2 runs (20 atoms): 59 s (24 k-points, spin-polarised, light settings) and 79 s (72 k-points) on 32 vCPUs.", "The learned potential PET-OMat, finite-difference Hessian to precondition DFT's relaxation (20 atoms): 12 s on 4 vCPUs (AMD EPYC).", "VASP, BEEF-vdW relaxation (20 atoms, 24 k-points, 3 steps): 5.2 min on 32 vCPUs (AMD EPYC).", "VASP, BEEF-vdW single point with band energies (20 atoms, 36 k-points, bands at 76 k-points): 3.4 min on 32 vCPUs (AMD EPYC).", "Together these used 5.9 vCPU-hours."]}}